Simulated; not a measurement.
{"material": "ZrB₂ on AlP(001)", "family": "semiconductors under one contact", "design": {"semiconductor": "AlP", "face": "(001)", "contact": "ZrB2"}, "name": "ZrB₂ on AlP(001)", "semiconductor": "AlP", "semiconductor_face": "(001)", "contact": "ZrB2", "contact_structure": "AlB₂ type", "contact_space_group": "P6/mmm", "spin": "none, so any magnetic order is left out", "terminating_element": null, "segregated_element": null, "method": "Periodic cells of alternating semiconductor and contact, each with two interfaces and its own orientation of the contact, which takes the strain. The learned potential PET-MAD chose each cell's endings and arrangement. Our DFT code then relaxed all but the semiconductor's middle in r²SCAN (PAW, 480 eV). A barrier joins r²SCAN's Fermi level to the bulk's HSE06 band edges through the electrostatic potential in that middle, with spin–orbit coupling in the valence edge. It and the interface energy are means of the cell's two interfaces. The interface energy is against the bulk semiconductor and the strained contact, whose strain energy is the learned potential's, at the chemical potentials given, which are in the middle of any range that is left free, and against the pure element for any added atoms. That with no reservoir has each cell at the potentials that favour it least, of those that the two crystals allow. A relaxation has settled once its forces are under 0.12 eV/Å and the next step promises under 0.03 eV, or once they are under 0.35 eV/Å and two steps have gained under 0.03 eV.", "check_against_measurements": {"summary": "The calculated electron barriers were compared with 84 published values, for cleanly laid metals and a few silicides on 16 semiconductors, and their difference between two semiconductors under one contact was 0.42 eV off (root mean square), or 0.38 eV without two partly finished cases. Diamond, SiC, GaN and ZnO were then set aside, as their barriers had been 0.6 to 1.2 eV off in separate checks of changing the contact, and on the other eleven it was 0.30 eV off, against 0.58 eV for predicting none, with barriers that were 0.16 eV too low on average, and nearly 0.4 eV on ZnS, ZnTe and CdTe. The difference between two contacts on one III–V crystal was worse than predicting none, and so was that between two nitrides or other such compounds on Si or Ge. On Ge, counting a later comparison, six of the seven contacts that were calculated under 0.35 eV measure 0.49 to 0.60. The ordered alloys, InAs, GaSb, AlSb, AlP, BP, BAs, BeTe, CdSe, the polar faces of CdS, compound contacts on any of these but Si and Ge, hole barriers, interface energies and the effect of changing the face are unchecked.", "properties": {"electron barrier": {"bar": "missed, with an error in a change of 0.42 eV, against a bar of 0.40 and 1.50 for predicting no change, once two partly finished cases are counted", "least_change_taken_as_resolved": "0.45 eV"}}, "failed": {"a barrier's change between two contacts on one III–V crystal": "an error in a change of 0.22 eV, against a bar of 0.40 and 0.17 for predicting no change", "a barrier's change between two nitrides or other such compounds on Si or Ge": "an error in a change of 0.36 eV, against a bar of 0.40 and 0.26 for predicting no change"}}, "notes": ["every interface is clean and at 0 K; the search lets the outer 3 to 4 Å of each crystal mix, which for a reactive metal can take up most or all of the contact, as that may be only 11 Å thick", "the search is short and can miss the lowest arrangement, and the barriers have no image lowering or band bending", "the k-mesh is shifted to leave out the zone's centre, so states at a band's very edge aren't sampled; a negative barrier means that the Fermi level lies in the band, and its size is rough", "VASP supplied the band edges' small steps from the k-mesh to the true extrema, and the spin–orbit shift"], "caution": "Some of these results are doubtful; see the notes after them.", "electron_barrier_eV": 0.54, "hole_barrier_eV": 1.72, "hse06_band_gap_eV": 2.26, "interface_energy_J_per_m2": 1.47, "interface_energy_with_no_reservoir_J_per_m2": 3.36, "values_are": "means over the cells", "cells_without_a_result": 0, "barrier_standard_error_eV": 0.1, "barrier_standard_error_is": "from the 0.14 eV by which such a contact's cells usually scatter", "chemical_potentials_against_the_elements_eV": {"Al": -0.75, "P": -0.75, "Zr": -1.6, "B": -0.8}, "cells": [{"contact_face": "(0001)", "contact_strains_percent": [3.6, -0.3], "area_angstrom2": 44.9, "formula": "Al24B40P27Zr25", "electron_barrier_eV": 0.56, "hole_barrier_eV": 1.69, "interface_energy_J_per_m2": 1.29, "k_mesh": [6, 4, 1], "largest_force_eV_per_angstrom": 0.048, "relaxation_settled": true, "thickest_mixed_layer_angstrom": 0.0, "contact_atoms": 65, "contact_atoms_over_3.6_angstrom_from_the_semiconductors": 55, "structure_from_the_learned_potential": {"lattice_angstrom": [[3.869, 3.869, 0.0], [-7.738, 3.869, 0.0], [-3.058, -0.803, 39.831]], "species": ["B", "B", "B", "B", "B", "B", "B", "B", "B", "B", "Zr", "Zr", "Zr", "Zr", "Zr", "P", "P", "P", "Al", "Al", "Al", "P", "P", "P", "Al", "Al", "Al", "P", "P", "P", "Al", "Al", "Al", "P", "P", "P", "Al", "Al", "Al", "P", "P", "P", "Al", "Al", "Al", "P", "P", "P", "Al", "Al", "Al", "P", "P", "P", "Al", "Al", "Al", "P", "P", "P", "Al", "Al", "Al", "P", "P", "P", "Zr", "Zr", "Zr", "Zr", "Zr", "B", "B", "B", "B", "B", "B", "B", "B", "B", "B", "Zr", "Zr", "Zr", "Zr", "Zr", "B", "B", "B", "B", "B", "B", "B", "B", "B", "B", "Zr", "Zr", "Zr", "Zr", "Zr", "B", "B", "B", "B", "B", "B", "B", "B", "B", "B", "Zr", "Zr", "Zr", "Zr", "Zr"], "cartesian_positions_angstrom": [[-0.386, 5.49, -13.954], [0.622, 1.858, -13.941], [-1.666, 4.21, -13.943], [-4.008, 6.492, -13.936], [1.906, 3.135, -13.932], [-3.497, 4.717, -13.928], [-4.774, 3.424, -13.93], [-6.602, 3.91, -13.927], [1.417, 4.972, -13.932], [-1.166, 2.373, -13.93], [-2.975, 2.933, -12.293], [0.108, 3.695, -12.247], [-0.632, 0.514, -12.242], [-5.349, 5.231, -12.24], [-2.155, 5.98, -12.224], [-0.12, 5.579, -10.286], [0.13, 1.975, -10.266], [-3.872, 6.045, -10.266], [-1.932, 1.902, -8.988], [-1.958, 5.81, -8.845], [-5.766, 5.826, -8.831], [-1.964, 3.828, -7.566], [1.937, 3.904, -7.519], [-5.78, 3.875, -7.503], [-3.855, 3.862, -6.137], [0.004, 0.008, -6.144], [-0.02, 3.87, -6.165], [-3.869, 5.804, -4.788], [0.0, 1.935, -4.788], [0.0, 5.804, -4.788], [-1.935, 1.935, -3.42], [-1.935, 5.804, -3.42], [-5.804, 5.804, -3.42], [-1.935, 3.869, -2.052], [-5.804, 3.869, -2.052], [1.935, 3.869, -2.052], [0.0, 0.0, -0.684], [0.0, 3.869, -0.684], [-3.869, 3.869, -0.684], [0.0, 1.935, 0.684], [0.0, 5.804, 0.684], [-3.869, 5.804, 0.684], [-1.935, 5.804, 2.052], [1.935, 1.935, 2.052], [-1.935, 1.935, 2.052], [-5.804, 3.869, 3.42], [1.935, 3.869, 3.42], [-1.935, 3.869, 3.42], [0.0, 3.869, 4.788], [-3.869, 3.869, 4.788], [0.0, 0.0, 4.788], [-0.018, 5.798, 6.161], [-3.857, 5.804, 6.166], [0.003, 1.939, 6.168], [-1.951, 1.948, 7.505], [1.95, 1.942, 7.521], [-1.936, 5.779, 7.553], [1.942, 3.899, 8.877], [-5.773, 3.871, 8.891], [-1.978, 3.832, 8.946], [0.022, 0.04, 10.208], [0.008, 3.843, 10.219], [-3.91, 3.87, 10.358], [-3.846, 5.926, 11.635], [0.276, 1.934, 11.642], [-0.24, 5.687, 11.661], [0.14, 3.677, 13.593], [-0.61, 0.492, 13.612], [-5.323, 5.206, 13.616], [-2.141, 5.948, 13.62], [-2.916, 2.872, 13.67], [-1.124, 2.342, 15.3], [1.451, 4.936, 15.302], [1.939, 3.106, 15.301], [-3.465, 4.676, 15.306], [-6.573, 3.878, 15.307], [-4.736, 3.389, 15.308], [0.651, 1.831, 15.31], [-3.981, 6.463, 15.314], [-1.629, 4.175, 15.317], [-0.348, 5.452, 15.328], [-2.936, 2.869, 17.077], [0.157, 3.638, 17.077], [-5.268, 5.184, 17.073], [-2.168, 5.963, 17.078], [-0.624, 0.54, 17.073], [1.448, 4.934, 18.838], [0.674, 1.837, 18.839], [-4.742, 3.386, 18.839], [-1.646, 4.16, 18.838], [-3.97, 6.48, 18.839], [-1.138, 2.344, 18.839], [1.957, 3.118, 18.839], [-3.461, 4.667, 18.839], [-0.364, 5.441, 18.84], [-6.557, 3.893, 18.839], [-2.94, 2.866, 20.604], [0.155, 3.64, 20.602], [-5.262, 5.188, 20.602], [-2.166, 5.962, 20.601], [-0.619, 0.544, 20.602], [1.449, 4.934, 22.366], [0.675, 1.839, 22.366], [-4.741, 3.388, 22.367], [-1.645, 4.162, 22.366], [-3.967, 6.483, 22.367], [-1.137, 2.346, 22.368], [1.957, 3.12, 22.367], [-3.458, 4.669, 22.367], [-0.363, 5.441, 22.367], [-6.555, 3.895, 22.367], [-2.937, 2.867, 24.13], [0.153, 3.637, 24.134], [-5.261, 5.193, 24.129], [-2.16, 5.968, 24.13], [-0.621, 0.542, 24.133]]}, "structure_relaxed_in_r2scan": {"lattice_angstrom": [[3.869, 3.869, 0.0], [-7.738, 3.869, 0.0], [-3.073, -0.79, 39.814]], "species": ["B", "B", "B", "B", "B", "B", "B", "B", "B", "B", "Zr", "Zr", "Zr", "Zr", "Zr", "P", "P", "P", "Al", "Al", "Al", "P", "P", "P", "Al", "Al", "Al", "P", "P", "P", "Al", "Al", "Al", "P", "P", "P", "Al", "Al", "Al", "P", "P", "P", "Al", "Al", "Al", "P", "P", "P", "Al", "Al", "Al", "P", "P", "P", "Al", "Al", "Al", "P", "P", "P", "Al", "Al", "Al", "P", "P", "P", "Zr", "Zr", "Zr", "Zr", "Zr", "B", "B", "B", "B", "B", "B", "B", "B", "B", "B", "Zr", "Zr", "Zr", "Zr", "Zr", "B", "B", "B", "B", "B", "B", "B", "B", "B", "B", "Zr", "Zr", "Zr", "Zr", "Zr", "B", "B", "B", "B", "B", "B", "B", "B", "B", "B", "Zr", "Zr", "Zr", "Zr", "Zr"], "cartesian_positions_angstrom": [[-0.369, 5.481, -13.944], [0.628, 1.845, -13.935], [-1.652, 4.198, -13.938], [-4.0, 6.479, -13.936], [1.92, 3.123, -13.928], [-3.483, 4.701, -13.935], [-4.758, 3.412, -13.929], [-6.591, 3.897, -13.921], [1.431, 4.959, -13.93], [-1.147, 2.36, -13.927], [-2.962, 2.911, -12.27], [0.123, 3.683, -12.241], [-0.617, 0.505, -12.232], [-5.326, 5.223, -12.224], [-2.155, 5.959, -12.225], [-0.12, 5.588, -10.275], [0.096, 1.979, -10.253], [-3.877, 6.056, -10.254], [-1.951, 1.915, -8.988], [-1.976, 5.811, -8.861], [-5.768, 5.828, -8.845], [-1.967, 3.839, -7.561], [1.93, 3.906, -7.523], [-5.785, 3.876, -7.509], [-3.861, 3.863, -6.147], [0.001, 0.007, -6.157], [-0.022, 3.872, -6.174], [-3.869, 5.804, -4.788], [0.0, 1.935, -4.788], [0.0, 5.804, -4.788], [-1.935, 1.935, -3.42], [-1.935, 5.804, -3.42], [-5.804, 5.804, -3.42], [-1.935, 3.869, -2.052], [-5.804, 3.869, -2.052], [1.935, 3.869, -2.052], [0.0, 0.0, -0.684], [0.0, 3.869, -0.684], [-3.869, 3.869, -0.684], [0.0, 1.935, 0.684], [0.0, 5.804, 0.684], [-3.869, 5.804, 0.684], [-1.935, 5.804, 2.052], [1.935, 1.935, 2.052], [-1.935, 1.935, 2.052], [-5.804, 3.869, 3.42], [1.935, 3.869, 3.42], [-1.935, 3.869, 3.42], [0.0, 3.869, 4.788], [-3.869, 3.869, 4.788], [0.0, 0.0, 4.788], [-0.011, 5.8, 6.155], [-3.854, 5.803, 6.163], [0.007, 1.936, 6.161], [-1.944, 1.942, 7.511], [1.951, 1.936, 7.529], [-1.928, 5.78, 7.557], [1.947, 3.89, 8.88], [-5.765, 3.867, 8.899], [-1.962, 3.83, 8.936], [0.026, 0.035, 10.224], [0.013, 3.827, 10.236], [-3.888, 3.852, 10.36], [-3.824, 5.895, 11.626], [0.277, 1.929, 11.637], [-0.22, 5.682, 11.656], [0.136, 3.677, 13.586], [-0.608, 0.508, 13.607], [-5.317, 5.216, 13.61], [-2.143, 5.958, 13.632], [-2.928, 2.884, 13.65], [-1.128, 2.351, 15.308], [1.452, 4.945, 15.308], [1.938, 3.116, 15.303], [-3.467, 4.689, 15.31], [-6.574, 3.888, 15.308], [-4.737, 3.397, 15.312], [0.648, 1.835, 15.311], [-3.985, 6.466, 15.315], [-1.63, 4.183, 15.316], [-0.347, 5.465, 15.324], [-2.937, 2.874, 17.074], [0.153, 3.648, 17.072], [-5.27, 5.194, 17.072], [-2.167, 5.968, 17.076], [-0.622, 0.545, 17.072], [1.447, 4.939, 18.836], [0.671, 1.842, 18.832], [-4.743, 3.391, 18.838], [-1.647, 4.166, 18.835], [-3.972, 6.486, 18.832], [-1.139, 2.351, 18.836], [1.955, 3.123, 18.835], [-3.461, 4.673, 18.837], [-0.364, 5.448, 18.833], [-6.558, 3.898, 18.836], [-2.942, 2.87, 20.596], [0.155, 3.643, 20.598], [-5.263, 5.193, 20.597], [-2.167, 5.966, 20.598], [-0.619, 0.548, 20.598], [1.447, 4.937, 22.362], [0.672, 1.841, 22.36], [-4.741, 3.391, 22.36], [-1.647, 4.165, 22.358], [-3.968, 6.486, 22.356], [-1.138, 2.348, 22.36], [1.955, 3.122, 22.36], [-3.458, 4.672, 22.363], [-0.364, 5.445, 22.358], [-6.556, 3.898, 22.359], [-2.94, 2.871, 24.118], [0.154, 3.636, 24.121], [-5.26, 5.191, 24.121], [-2.162, 5.969, 24.119], [-0.625, 0.548, 24.124]]}}, {"contact_face": "(0001)", "contact_strains_percent": [-0.3, -4.0], "area_angstrom2": 74.9, "formula": "Al40B72P45Zr45", "electron_barrier_eV": 0.52, "hole_barrier_eV": 1.74, "interface_energy_J_per_m2": 1.66, "k_mesh": [6, 2, 1], "largest_force_eV_per_angstrom": 0.089, "relaxation_settled": true, "thickest_mixed_layer_angstrom": 0.0, "contact_atoms": 117, "contact_atoms_over_3.6_angstrom_from_the_semiconductors": 99, "structure_from_the_learned_potential": {"lattice_angstrom": [[3.869, 3.869, 0.0], [-11.608, 7.738, 0.0], [-3.127, 3.136, 40.236]], "species": ["B", "B", "B", "B", "B", "B", "B", "B", "B", "B", "B", "B", "B", "B", "B", "B", "B", "B", "Zr", "Zr", "Zr", "Zr", "Zr", "Zr", "Zr", "Zr", "Zr", "P", "P", "P", "P", "P", "Al", "Al", "Al", "Al", "Al", "P", "P", "P", "P", "P", "Al", "Al", "Al", "Al", "Al", "P", "P", "P", "P", "P", "Al", "Al", "Al", "Al", "Al", "P", "P", "P", "P", "P", "Al", "Al", "Al", "Al", "Al", "P", "P", "P", "P", "P", "Al", "Al", "Al", "Al", "Al", "P", "P", "P", "P", "P", "Al", "Al", "Al", "Al", "Al", "P", "P", "P", "P", "P", "Al", "Al", "Al", "Al", "Al", "P", "P", "P", "P", "P", "Al", "Al", "Al", "Al", "Al", "P", "P", "P", "P", "P", "Zr", "Zr", "Zr", "Zr", "Zr", "Zr", "Zr", "Zr", "Zr", "B", "B", "B", "B", "B", "B", "B", "B", "B", "B", "B", "B", "B", "B", "B", "B", "B", "B", "Zr", "Zr", "Zr", "Zr", "Zr", "Zr", "Zr", "Zr", "Zr", "B", "B", "B", "B", "B", "B", "B", "B", "B", "B", "B", "B", "B", "B", "B", "B", "B", "B", "Zr", "Zr", "Zr", "Zr", "Zr", "Zr", "Zr", "Zr", "Zr", "B", "B", "B", "B", "B", "B", "B", "B", "B", "B", "B", "B", "B", "B", "B", "B", "B", "B", "Zr", "Zr", "Zr", "Zr", "Zr", "Zr", "Zr", "Zr", "Zr"], "cartesian_positions_angstrom": [[-5.46, 6.745, -14.03], [-5.874, 8.473, -14.028], [-8.447, 5.895, -14.027], [-2.452, 7.593, -14.029], [-3.741, 6.298, -14.03], [-6.757, 5.455, -14.026], [-8.89, 7.612, -14.025], [0.546, 2.0, -14.022], [1.841, 3.292, -14.02], [-0.287, 5.47, -14.022], [-7.598, 8.912, -14.021], [-10.616, 8.027, -14.021], [-4.599, 3.301, -14.025], [-1.578, 4.176, -14.02], [-3.3, 4.606, -14.023], [-8.041, 10.596, -14.018], [1.423, 5.023, -14.015], [-1.151, 2.443, -14.013], [-5.054, 5.022, -12.334], [-2.87, 2.907, -12.317], [-4.151, 7.99, -12.287], [-7.184, 7.243, -12.289], [-0.715, 0.662, -12.29], [-6.253, 10.181, -12.288], [0.126, 3.753, -12.274], [-9.376, 9.323, -12.264], [-1.998, 5.888, -12.238], [-0.069, 5.612, -10.278], [0.106, 2.033, -10.271], [-7.811, 5.754, -10.27], [-3.819, 5.952, -10.276], [-7.751, 9.648, -10.256], [-1.917, 1.92, -8.972], [-5.825, 5.832, -8.942], [-5.813, 9.671, -8.851], [-1.93, 5.805, -8.842], [-9.661, 9.674, -8.832], [-1.952, 3.835, -7.549], [-5.79, 3.903, -7.545], [1.948, 3.897, -7.533], [-5.813, 7.726, -7.524], [-9.678, 7.734, -7.5], [-11.614, 7.744, -6.138], [-3.86, 7.741, -6.158], [-7.738, 7.734, -6.139], [-0.008, 3.869, -6.165], [-3.869, 3.869, -6.152], [0.0, 1.935, -4.788], [-7.738, 5.804, -4.788], [-7.738, 9.673, -4.788], [0.0, 5.804, -4.788], [-3.869, 5.804, -4.788], [-5.804, 9.673, -3.42], [-1.935, 5.804, -3.42], [-5.804, 5.804, -3.42], [-9.673, 9.673, -3.42], [-1.935, 1.935, -3.42], [-9.673, 7.738, -2.052], [-5.804, 3.869, -2.052], [-5.804, 7.738, -2.052], [1.935, 3.869, -2.052], [-1.935, 3.869, -2.052], [-3.869, 7.738, -0.684], [0.0, 3.869, -0.684], [-3.869, 3.869, -0.684], [-7.738, 7.738, -0.684], [0.0, 0.0, -0.684], [-7.738, 5.804, 0.684], [0.0, 5.804, 0.684], [-3.869, 5.804, 0.684], [-7.738, 9.673, 0.684], [0.0, 1.935, 0.684], [-1.935, 5.804, 2.052], [-9.673, 9.673, 2.052], [-1.935, 1.935, 2.052], [-5.804, 5.804, 2.052], [-5.804, 9.673, 2.052], [-5.804, 3.869, 3.42], [1.935, 3.869, 3.42], [-1.935, 3.869, 3.42], [-5.804, 7.738, 3.42], [-9.673, 7.738, 3.42], [0.0, 3.869, 4.788], [-7.738, 7.738, 4.788], [0.0, 0.0, 4.788], [-3.869, 3.869, 4.788], [-3.869, 7.738, 4.788], [0.003, 5.81, 6.172], [-7.738, 9.672, 6.16], [-0.016, 1.933, 6.16], [-3.873, 5.798, 6.172], [-7.722, 5.804, 6.161], [-5.791, 9.667, 7.503], [1.923, 1.937, 7.502], [-1.936, 5.804, 7.531], [-5.801, 5.791, 7.549], [-1.936, 1.946, 7.545], [-9.674, 7.736, 8.862], [1.915, 3.852, 8.896], [-5.784, 7.753, 8.901], [-1.9, 3.886, 8.927], [-1.97, 7.719, 8.933], [-7.742, 7.754, 10.206], [-7.738, 11.592, 10.206], [-3.867, 3.864, 10.224], [0.028, 3.844, 10.329], [-3.895, 7.763, 10.338], [-7.743, 9.672, 11.629], [-0.065, 1.833, 11.641], [-7.664, 5.909, 11.645], [0.198, 5.851, 11.653], [-4.048, 5.744, 11.656], [-3.858, 3.857, 13.61], [-8.156, 8.097, 13.646], [-5.978, 5.995, 13.653], [-7.296, 11.226, 13.651], [-1.736, 1.722, 13.655], [1.371, 2.559, 13.658], [-5.213, 9.026, 13.663], [-0.86, 4.702, 13.705], [-2.983, 6.883, 13.708], [-3.429, 8.594, 15.396], [-0.414, 2.99, 15.394], [-8.566, 9.883, 15.392], [-6.885, 9.44, 15.393], [-4.719, 7.297, 15.398], [-1.269, 6.441, 15.4], [-2.575, 5.142, 15.4], [-2.148, 3.42, 15.4], [0.875, 4.286, 15.398], [-6.448, 7.713, 15.398], [-9.453, 6.863, 15.397], [-5.564, 4.294, 15.401], [-7.74, 6.419, 15.4], [-9.867, 8.591, 15.398], [-4.272, 5.583, 15.402], [0.028, 1.297, 15.399], [2.605, 3.87, 15.399], [0.428, 6.001, 15.402], [-2.996, 6.868, 17.192], [-3.856, 3.858, 17.192], [-5.15, 9.015, 17.188], [-6.007, 6.006, 17.19], [-7.294, 11.168, 17.188], [-8.156, 8.156, 17.188], [-1.705, 1.71, 17.19], [1.308, 2.57, 17.187], [-0.847, 4.717, 17.191], [-2.568, 5.145, 19.0], [0.442, 6.005, 19.0], [-4.718, 7.294, 18.999], [-5.578, 4.285, 18.999], [-6.867, 9.444, 18.998], [-7.728, 6.434, 18.998], [2.592, 3.856, 18.998], [-9.876, 8.585, 18.997], [-0.417, 2.996, 18.999], [-1.272, 6.44, 19.0], [-2.132, 3.431, 18.999], [-3.423, 8.589, 18.999], [-4.282, 5.58, 19.0], [-9.441, 6.87, 18.997], [-6.432, 7.73, 18.998], [0.018, 1.282, 18.998], [-8.58, 9.88, 18.998], [0.878, 4.291, 18.999], [-2.995, 6.868, 20.807], [-3.855, 3.859, 20.805], [-5.144, 9.018, 20.806], [-6.004, 6.008, 20.804], [-7.293, 11.168, 20.805], [-8.154, 8.158, 20.804], [-1.705, 1.71, 20.805], [1.305, 2.57, 20.805], [-0.845, 4.719, 20.806], [-2.568, 5.146, 22.614], [0.442, 6.006, 22.614], [-4.716, 7.295, 22.613], [-5.576, 4.286, 22.614], [-6.866, 9.445, 22.611], [-7.725, 6.436, 22.612], [2.592, 3.858, 22.612], [-9.875, 8.587, 22.611], [-0.417, 2.998, 22.613], [-1.272, 6.441, 22.614], [-2.132, 3.432, 22.614], [-3.42, 8.591, 22.613], [-4.281, 5.581, 22.614], [-9.439, 6.872, 22.612], [-6.43, 7.731, 22.612], [0.019, 1.284, 22.612], [-8.58, 9.881, 22.611], [0.878, 4.293, 22.613], [-2.995, 6.869, 24.426], [-3.856, 3.858, 24.427], [-5.142, 9.019, 24.422], [-6.002, 6.011, 24.425], [-7.292, 11.17, 24.42], [-8.153, 8.159, 24.42], [-1.703, 1.713, 24.424], [1.306, 2.575, 24.422], [-0.846, 4.72, 24.425]]}, "structure_relaxed_in_r2scan": {"lattice_angstrom": [[3.869, 3.869, 0.0], [-11.608, 7.738, 0.0], [-3.133, 3.135, 40.217]], "species": ["B", "B", "B", "B", "B", "B", "B", "B", "B", "B", "B", "B", "B", "B", "B", "B", "B", "B", "Zr", "Zr", "Zr", "Zr", "Zr", "Zr", "Zr", "Zr", "Zr", "P", "P", "P", "P", "P", "Al", "Al", "Al", "Al", "Al", "P", "P", "P", "P", "P", "Al", "Al", "Al", "Al", "Al", "P", "P", "P", "P", "P", "Al", "Al", "Al", "Al", "Al", "P", "P", "P", "P", "P", "Al", "Al", "Al", "Al", "Al", "P", "P", "P", "P", "P", "Al", "Al", "Al", "Al", "Al", "P", "P", "P", "P", "P", "Al", "Al", "Al", "Al", "Al", "P", "P", "P", "P", "P", "Al", "Al", "Al", "Al", "Al", "P", "P", "P", "P", "P", "Al", "Al", "Al", "Al", "Al", "P", "P", "P", "P", "P", "Zr", "Zr", "Zr", "Zr", "Zr", "Zr", "Zr", "Zr", "Zr", "B", "B", "B", "B", "B", "B", "B", "B", "B", "B", "B", "B", "B", "B", "B", "B", "B", "B", "Zr", "Zr", "Zr", "Zr", "Zr", "Zr", "Zr", "Zr", "Zr", "B", "B", "B", "B", "B", "B", "B", "B", "B", "B", "B", "B", "B", "B", "B", "B", "B", "B", "Zr", "Zr", "Zr", "Zr", "Zr", "Zr", "Zr", "Zr", "Zr", "B", "B", "B", "B", "B", "B", "B", "B", "B", "B", "B", "B", "B", "B", "B", "B", "B", "B", "Zr", "Zr", "Zr", "Zr", "Zr", "Zr", "Zr", "Zr", "Zr"], "cartesian_positions_angstrom": [[-5.452, 6.74, -14.017], [-5.868, 8.47, -14.019], [-8.442, 5.894, -14.02], [-2.446, 7.59, -14.021], [-3.737, 6.295, -14.024], [-6.746, 5.449, -14.018], [-8.884, 7.612, -14.017], [0.555, 2.0, -14.028], [1.847, 3.294, -14.028], [-0.286, 5.463, -14.03], [-7.592, 8.906, -14.024], [-10.61, 8.026, -14.02], [-4.594, 3.299, -14.025], [-1.575, 4.169, -14.028], [-3.298, 4.592, -14.028], [-8.036, 10.601, -14.027], [1.427, 5.019, -14.03], [-1.146, 2.442, -14.029], [-5.024, 5.014, -12.298], [-2.866, 2.872, -12.317], [-4.149, 8.004, -12.284], [-7.176, 7.221, -12.28], [-0.718, 0.688, -12.299], [-6.275, 10.178, -12.274], [0.132, 3.748, -12.287], [-9.356, 9.336, -12.26], [-2.007, 5.871, -12.227], [-0.088, 5.65, -10.27], [0.104, 2.022, -10.266], [-7.817, 5.775, -10.253], [-3.836, 6.048, -10.261], [-7.737, 9.563, -10.241], [-1.927, 1.915, -8.989], [-5.818, 5.838, -8.944], [-5.826, 9.666, -8.853], [-1.957, 5.814, -8.856], [-9.647, 9.66, -8.849], [-1.953, 3.837, -7.561], [-5.79, 3.905, -7.542], [1.946, 3.889, -7.546], [-5.814, 7.727, -7.516], [-9.683, 7.73, -7.499], [-11.619, 7.744, -6.149], [-3.86, 7.742, -6.168], [-7.74, 7.733, -6.148], [-0.008, 3.868, -6.182], [-3.866, 3.868, -6.163], [0.0, 1.935, -4.788], [-7.738, 5.804, -4.788], [-7.738, 9.673, -4.788], [0.0, 5.804, -4.788], [-3.869, 5.804, -4.788], [-5.804, 9.673, -3.42], [-1.935, 5.804, -3.42], [-5.804, 5.804, -3.42], [-9.673, 9.673, -3.42], [-1.935, 1.935, -3.42], [-9.673, 7.738, -2.052], [-5.804, 3.869, -2.052], [-5.804, 7.738, -2.052], [1.935, 3.869, -2.052], [-1.935, 3.869, -2.052], [-3.869, 7.738, -0.684], [0.0, 3.869, -0.684], [-3.869, 3.869, -0.684], [-7.738, 7.738, -0.684], [0.0, 0.0, -0.684], [-7.738, 5.804, 0.684], [0.0, 5.804, 0.684], [-3.869, 5.804, 0.684], [-7.738, 9.673, 0.684], [0.0, 1.935, 0.684], [-1.935, 5.804, 2.052], [-9.673, 9.673, 2.052], [-1.935, 1.935, 2.052], [-5.804, 5.804, 2.052], [-5.804, 9.673, 2.052], [-5.804, 3.869, 3.42], [1.935, 3.869, 3.42], [-1.935, 3.869, 3.42], [-5.804, 7.738, 3.42], [-9.673, 7.738, 3.42], [0.0, 3.869, 4.788], [-7.738, 7.738, 4.788], [0.0, 0.0, 4.788], [-3.869, 3.869, 4.788], [-3.869, 7.738, 4.788], [0.002, 5.809, 6.168], [-7.738, 9.673, 6.154], [-0.014, 1.935, 6.156], [-3.872, 5.799, 6.169], [-7.722, 5.804, 6.157], [-5.791, 9.667, 7.51], [1.924, 1.938, 7.51], [-1.935, 5.804, 7.541], [-5.802, 5.794, 7.558], [-1.936, 1.945, 7.554], [-9.674, 7.736, 8.86], [1.918, 3.854, 8.899], [-5.784, 7.755, 8.905], [-1.896, 3.886, 8.932], [-1.971, 7.721, 8.936], [-7.745, 7.77, 10.214], [-7.735, 11.576, 10.215], [-3.866, 3.867, 10.233], [0.035, 3.852, 10.344], [-3.899, 7.754, 10.354], [-7.758, 9.673, 11.618], [-0.05, 1.828, 11.63], [-7.674, 5.916, 11.633], [0.202, 5.862, 11.644], [-4.063, 5.738, 11.646], [-3.855, 3.859, 13.611], [-8.145, 8.117, 13.65], [-5.983, 5.995, 13.661], [-7.299, 11.205, 13.651], [-1.727, 1.72, 13.66], [1.349, 2.561, 13.658], [-5.184, 9.021, 13.66], [-0.848, 4.714, 13.69], [-2.987, 6.866, 13.69], [-3.424, 8.591, 15.402], [-0.414, 2.991, 15.403], [-8.57, 9.884, 15.402], [-6.874, 9.438, 15.402], [-4.713, 7.295, 15.402], [-1.272, 6.44, 15.406], [-2.565, 5.142, 15.407], [-2.143, 3.422, 15.405], [0.876, 4.287, 15.401], [-6.442, 7.714, 15.401], [-9.451, 6.864, 15.396], [-5.564, 4.292, 15.406], [-7.735, 6.419, 15.404], [-9.863, 8.589, 15.397], [-4.271, 5.583, 15.406], [0.028, 1.295, 15.403], [2.605, 3.869, 15.401], [0.433, 6.0, 15.406], [-2.995, 6.867, 17.205], [-3.854, 3.857, 17.208], [-5.147, 9.017, 17.202], [-6.003, 6.004, 17.203], [-7.295, 11.169, 17.202], [-8.15, 8.154, 17.203], [-1.703, 1.71, 17.202], [1.31, 2.566, 17.203], [-0.842, 4.716, 17.205], [-2.564, 5.145, 19.001], [0.445, 6.005, 18.996], [-4.716, 7.294, 19.001], [-5.575, 4.286, 18.998], [-6.864, 9.444, 18.998], [-7.725, 6.435, 18.995], [2.595, 3.856, 18.998], [-9.873, 8.585, 18.998], [-0.415, 2.996, 19.0], [-1.273, 6.438, 19.001], [-2.131, 3.429, 18.998], [-3.422, 8.587, 19.0], [-4.283, 5.579, 18.995], [-9.441, 6.868, 18.998], [-6.433, 7.729, 18.996], [0.018, 1.28, 18.996], [-8.58, 9.879, 18.997], [0.878, 4.289, 19.0], [-2.994, 6.866, 20.798], [-3.852, 3.856, 20.8], [-5.144, 9.017, 20.798], [-6.003, 6.007, 20.799], [-7.293, 11.166, 20.798], [-8.152, 8.156, 20.798], [-1.703, 1.707, 20.8], [1.306, 2.568, 20.799], [-0.844, 4.717, 20.8], [-2.565, 5.145, 22.601], [0.445, 6.005, 22.598], [-4.715, 7.294, 22.599], [-5.575, 4.285, 22.596], [-6.865, 9.445, 22.601], [-7.725, 6.436, 22.596], [2.595, 3.856, 22.6], [-9.873, 8.585, 22.599], [-0.414, 2.996, 22.6], [-1.272, 6.438, 22.599], [-2.132, 3.429, 22.598], [-3.422, 8.588, 22.601], [-4.283, 5.579, 22.595], [-9.441, 6.87, 22.6], [-6.432, 7.729, 22.596], [0.018, 1.28, 22.601], [-8.581, 9.879, 22.598], [0.879, 4.289, 22.601], [-2.996, 6.867, 24.39], [-3.851, 3.853, 24.39], [-5.144, 9.016, 24.388], [-6.004, 6.007, 24.389], [-7.289, 11.165, 24.395], [-8.155, 8.157, 24.394], [-1.7, 1.707, 24.395], [1.305, 2.572, 24.394], [-0.845, 4.718, 24.391]]}}], "notes_on_the_results": {"notes": ["in cells 1 and 2 the two interfaces together are rich in the semiconductor's anions, as the search could choose among a face's endings and add atoms; a real contact with fewer to draw on could have another barrier", "the search could add or remove atoms at the chemical potentials given, as if from a reservoir, and the interface energy includes what that gained; had the two crystals been their only source, with pure elements left over, the same cells would give 3.36 J/m², or less if those elements reacted in turn"]}, "run_times": ["structure search with the learned potential PET-MAD, 4 runs (116 to 243 atoms): 602 to 1,240 s each on 16 vCPUs (AMD EPYC).", "r²SCAN relaxation in our DFT code, 2 runs (116 to 202 atoms): 77 to 280 s each on 16 vCPUs (AMD EPYC, Intel Xeon).", "r²SCAN single point in our DFT code (116 atoms): 224 s on 16 vCPUs (AMD EPYC).", "r²SCAN single point in our DFT code (202 atoms): 162 s on 16 vCPUs (AMD EPYC)."]}